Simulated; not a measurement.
{"formula": "NiAl", "space_group": "Pm-3m", "property": "dilute substitutional solute", "of": {"solute": "Mn"}, "method": {"name": "r²SCAN supercell, relaxed in a fixed cell and corrected for its strain", "program": "dft", "known_error": "In pure non-magnetic metals, plain r²SCAN missed 22 measured heats of solution by 0.13 eV on average and up to 0.5, 32 changes of volume by 0.6 Å³ and up to 3.8, with transition metals' the worst, and 18 bindings with a vacancy by 0.07 eV and up to 0.2, and all three heats at saturation were 0.3 to 0.7 eV too high; no compound was checked."}, "notes": ["One atom of Mn took the place of one of Al or Ni in a supercell of 64 atoms that repeats every 9.9 Å, and the atoms were relaxed in the fixed cell. Each of two unlike sites was calculated.", "No site between the atoms was calculated. Each relaxation kept its starting symmetry, so a lower form with less would have been missed. Zero-point motion and the entropy of vibrations are left out."], "caution": "The crystal's structure or ground state is in some doubt; see the notes after the results.", "structure": {"cell": {"a": 2.863}, "sites": [["Ni", "1a", 0, 0, 0], ["Al", "1b", 0.5, 0.5, 0.5]], "relaxed_in": "r²SCAN", "starting_structure": "a measured one from the Crystallography Open Database"}, "values": {"replaces": "Al", "heat_of_solution_from_its_element_eV": -0.32, "chemical_potential_of_the_replaced_atom_for_that_heat_from_its_element_eV": -1.14, "heat_of_solution_at_saturation_eV": 0.12, "change_of_volume_Å3_per_solute_atom": 1.2, "solute_moment_μB": 3.7}, "ground_state": {"method": "r²SCAN", "program": "dft", "energy_above_hull_meV_per_atom": 0, "magnetic_order": "none"}, "notes_on_the_results": {"notes": ["Its heat of solution on Al is −0.32 eV, counted from antiferromagnetic δ-Mn (space group Im-3m, lower in r²SCAN than its usual form), so dissolving it gives off heat. That is for the growth of the host that favours the solute most, with a chemical potential, counted from the element at 0 K, of −1.14 eV for Al, in equilibrium with solid Ni₅Al₃ from the Materials Project. It would be 0.59 eV on Ni, in the growth that favours each. So those differences aren't site preferences. In a growth in which the host is poorest in Al, the Mn prefers the site of Al to that of Ni by 1.54 eV. In a growth in which the host is poorest in Ni, the Mn prefers the site of Al to that of Ni by 0.29 eV. At saturation the heat on Al is 0.12 eV, with chemical potentials, counted from the elements at 0 K, of −0.44 eV for Mn and −1.14 eV for Al, in equilibrium with solid Ni₂MnAl from the Materials Project. The higher that is, the less dissolves.", "Relaxing moves the nearest atoms: 8 Ni by 0.04 Å outwards on average; 6 Al by 0.02 Å inwards on average. By the cell's stress and the host's bulk modulus, each atom of Mn would swell the crystal by 1.2 Å³, or 10% of a mean atom's volume. The Mn has a moment of 3.68 μB. A real solute's may fluctuate or be screened, which this calculation can't show, and its size and heat depend on it. The cell has a net moment of 4.48 μB, along the solute's. The host's largest moments, up to 0.17 μB, are on 8 Ni at 2.5 Å from the solute's site.", "The remaining notes are on the crystal's structure and ground state.", "Learned potentials relaxed some other structures of this formula and put them higher, and DFT didn't calculate them, so one may still be lower."]}, "run_times": {"this_property": ["Choice of a supercell: 3 s on 16 vCPUs (Intel Xeon).", "r²SCAN single point, 3 runs (2 atoms, 6,912 k-points): 9 to 10 s each on 4 vCPUs (Intel Xeon), summing to 28 s.", "r²SCAN single point, 4 runs (64 atoms, spin-polarised): from 23 s (3×3×3 k-mesh) to 1.9 min (6×6×6 k-mesh) on 16 vCPUs (AMD EPYC), summing to 3.9 min.", "r²SCAN relaxation in a fixed cell, 6 runs (64 atoms, 3×3×3 k-mesh): from 15 s (3 steps) to 32 s (spin-polarised, 4 steps) on 16 vCPUs (AMD EPYC), summing to 2.2 min.", "Together these used 1.7 vCPU-hours.", "Its runs, timed or not, include those on the perfect crystal, but not any shared ones behind its elements' energies and its competing phases."]}}